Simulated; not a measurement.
{"formula": "AcScGa2O6", "space_group": "R-3", "property": "refractive index and optical absorption", "method": {"name": "r²SCAN by independent particles, moved to HSE06's gap, without excitons, local fields, phonons or spin–orbit coupling", "program": "dft", "known_error": "In our tests on 54 crystals with direct gaps over 1.2 eV, it missed the refractive index measured below the gap by 3% on average, while Abbe numbers were about a quarter too high, and absorption near the edge was often only half the measured."}, "notes": ["The remaining notes are on the crystal's structure and ground state.", "The gap in r²SCAN is typically 20 to 30% too narrow, by our tests."], "caution": "Some of these results are doubtful; see the notes after them.", "values": {"refractive_index_at_long_wavelengths": 1.87, "electronic_permittivity": 3.49, "refractive_index_at_589_nm": 1.9, "refractive_index_at_589_nm_by_polarisation": {"across c": 1.89, "along c": 1.9}, "birefringence_at_long_wavelengths": 0.01, "birefringence_at_589_nm": 0.011, "abbe_number": 42, "onset_of_direct_absorption_at_1_per_μm_eV": 4.97, "onset_above_band_gap_eV": 0.09, "onset_of_direct_absorption_at_10_per_μm_eV": 5.97, "direct_absorption_at_589_nm_per_μm": 0, "efficiency_of_an_ideal_solar_cell_0.5_μm_thick_by_direct_absorption_percent": 0.0}, "structure": {"cell": {"a": 5.229, "c": 17.776}, "sites": [["Sc", "3a", 0, 0, 0], ["Ga", "6c", 0, 0, 0.3189], ["Ac", "3b", 0, 0, 0.5], ["O", "18f", 0.0103, 0.3249, 0.3938]], "relaxed_in": "r²SCAN", "starting_structure": "a calculated one from the Alexandria database"}, "ground_state": {"method": "r²SCAN", "program": "dft", "energy_above_hull_meV_per_atom": 98, "magnetic_order": "none"}, "notes_on_the_results": {"notes": ["Every transition is moved up by 1.02 eV, which makes the least direct gap 4.92 eV, as in HSE06. The band gap in HSE06 is 4.88 eV, and without phonons nothing is absorbed between the two.", "The transition across r²SCAN's least direct gap, at Γ, is allowed: its Kane energy 2|p|²/m is 1.94 eV, as a mean over polarisations (0.00 across c and 5.8 along c). Another strong transition lies only 0.09 eV higher, and isn't counted.", "Some polarisation reaches 1 per μm at 4.92 eV, and at 5.04 eV all of them do, a spread of 0.12 eV. By axis, it is first reached at 5.04 eV across c and 4.92 eV along c.", "Up to 12 eV, the mean ε₂, smoothed by 0.1 eV, has peaks of 3.3 at 7.3 eV and 5.3 at 9.9 eV.", "Spin–orbit coupling, which is left out, narrows the least direct gap by 0.08 eV, and may move the onsets by as much.", "The onsets share the error of HSE06's gap. In our tests on crystals other than halides to which it gave 4 to 6 eV, HSE06 missed 14 measured band gaps by 0.4 eV on average, nearly always too narrow, and 28 edges of absorption by as much, either way."]}, "run_times": {"this_property": ["HSE06 single point with band energies (10 atoms, 50 k-points, bands at 3 k-points): 15 s on 16 vCPUs (Intel Xeon).", "r²SCAN single point with independent-particle optics, 2 runs (10 atoms, 162 k-points): 23 s (1 k-point for the optics, 35 empty bands) and 12 min (48 empty bands, k·p interpolation between the k-points) on 4 vCPUs (Intel Xeon).", "Together these used 53 vCPU-minutes."]}}